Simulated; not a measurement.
{"formula": "Rb2CaZn3F12", "space_group": "R-3m", "property": "electric field gradients and quadrupole couplings", "method": {"name": "r²SCAN", "program": "dft", "known_error": "In our tests on 74 crystals, none a known magnet or with a U, 83 quadrupole couplings lay typically 10% from the measured ones, but small ones can be far off, and in four salts with nearly degenerate d orbitals Fe's Mössbauer splittings were mostly 1.6 to 3 times too large."}, "notes": ["The gradients are for atoms at rest. Vzz is the tensor's principal value of largest size. A coupling is the size of eQVzz/h, for the isotope's tabulated quadrupole moment Q (Stone, IAEA, INDC(NDS)-0833, 2021). A site's number counts its element's sites in the structure's order.", "The gradients are those of the magnetic state, whose order, uneven filling of the orbitals or slight distortion can give a site a gradient or an asymmetry that the structure's symmetry forbids. Where it makes a site's atoms differ, the largest is given. An NQR line leaves out the hyperfine field of that order, which would split it.", "The remaining notes are on the crystal's structure and ground state.", "Without a U, r²SCAN can turn an insulating oxide or halide with moments into a metal.", "r²SCAN can give a metal moments that are too large, or that the real one lacks, and can choose the wrong order."], "caution": "Some of these results are doubtful; see the notes after them.", "values": {"sites": {"Rb": {"Vzz_1e21_V_per_m2": -0.16, "asymmetry": 0.0, "isotope": "87Rb", "quadrupole_coupling_size_MHz": 0.527, "highest_NQR_line_MHz": 0.263}, "Ca": {"Vzz_1e21_V_per_m2": 4.77, "asymmetry": 0.0, "isotope": "43Ca", "quadrupole_coupling_size_MHz": 4.7, "highest_NQR_line_MHz": 1.01}, "Zn": {"Vzz_1e21_V_per_m2": 1.08, "asymmetry": 0.96, "Vzz_axis": "towards a neighbouring F", "isotope": "67Zn", "quadrupole_coupling_size_MHz": 3.2, "highest_NQR_line_MHz": 0.851}, "F1": {"Vzz_1e21_V_per_m2": 14.5, "asymmetry": 0.2}, "F2": {"Vzz_1e21_V_per_m2": 11.5, "asymmetry": 0.21}}}, "structure": {"cell": {"a": 7.445, "c": 17.279}, "sites": [["Rb", "6c", 0, 0, 0.3851], ["Ca", "3a", 0, 0, 0], ["Zn", "9d", 0.5, 0, 0.5], ["F", "18h", 0.1289, 0.8711, 0.1668], ["F", "18h", 0.1604, 0.8396, 0.9438]], "relaxed_in": "r²SCAN", "starting_structure": "a calculated one from the Alexandria database"}, "ground_state": {"method": "r²SCAN", "program": "dft", "energy_above_hull_meV_per_atom": 31, "magnetic_order": "ferromagnetic", "kind_of_order_is_decided_in_this_method": false}, "notes_on_the_results": {"notes": ["At Zn, a coarser mesh of k-points changes the gradient by 17%.", "At Rb, Ca, F1 and F2, a coarser mesh of k-points may change the gradient by up to a quarter, or by 0.04 × 10²¹ V/m² where it is small.", "Where the asymmetry is near 1, Vzz's sign and axis say little.", "The remaining notes are on the crystal's structure and ground state.", "The magnetic order is undecided, since the lowest states are too close to rank with confidence.", "The ground state's Fermi level lies about 0.5 eV below a gap of about 5.7 eV, with 2 holes between them for every 18 atoms."]}, "run_times": {"this_property": ["r²SCAN single point with electric field gradients, 2 runs (18 atoms, spin-polarised): 22 s (7×7×7 k-mesh) and 75 s (9×9×9 k-mesh) on 16 vCPUs (Intel Xeon)."]}}